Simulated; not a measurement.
{"film": "amorphous InGaZnO₄", "guest": "Ag", "method": "Plane-wave PAW DFT in our DFT code, at Γ, in fixed periodic cells with one added atom of the guest. Many starts were proposed by a learned potential, and r²SCAN found every structure here, with a cutoff of 330 eV, coarse grids and a held total spin. Energies are single points at those structures, with a free spin and the program's search for lower electronic states, in r²SCAN, r²SCAN+rVV10 and PBEsol at 570 eV, and in HSE06 and DD-PBE0 at 510 eV. (The cutoffs are smooth, and the program's warnings quote their upper ends, 10% higher.) Another method may prefer another site, spin or path than r²SCAN's. DD-PBE0 is PBE0 with 1/ε∞ of exact exchange, here 0.25. A full shell with a wide gap was tested for a magnetic state only in r²SCAN. There is no spin–orbit coupling, and no thermal or zero-point term. A cell's highest filled and lowest empty Kohn–Sham levels are given where they lie at the guest, shifted for its images, which can put them outside the gap.", "cells": "The film is modelled by 6 periodic cells, with no surface, which were chosen from 8 for a low energy and a wide gap. First the learned potential PET-MAD-S 1.6 quenched them from the melt at a median rate of about 60 K/ps, with springs to keep hot anions from pairing. r²SCAN, in an earlier build of our DFT code, then aged each by keeping whichever of over 100 local disturbances lowered it, and r²SCAN+rVV10 relaxed it to zero stress. This record uses 3 of them.", "check_against_measurements": "We found no measured energy of solution or charge level to check these against. Ten ions' bonds in silica, two silicate glasses and As₂Se₃ were a mean of 3.7% from those in X-ray absorption, and mostly too long, which missed our mark of 3%. The measured ions have compensating charges nearby, which these lack, and six are in a glass of another composition.", "known_errors": "Cells scatter by a median 0.14 eV, and in 10 trials another seed's first search moved the stablest energy by a mean of 0.15 eV (each about 6% of a typical one), and at worst by 0.65 eV. In cells four times as large, 9 energies at charge +1 moved by a mean of 0.02 eV (about 1%), 16 at +2 by 0.10 eV (2%), and 10 at higher charges by 0.25 eV (5%), and at worst by 0.53 eV. About a tenth of charged sites have a potential that is centred away from the guest, and can be further off. VASP's r²SCAN, at the same structures, differed from 21 energies of solution by a mean of 0.04 eV (1.5%). A search twice as hard found a site over 0.1 eV lower for 16 of 81 charges, and ended that much higher for 3. Real films have rarer and deeper sites, and other defects, than a few small cells do, and their density may differ.", "film_alone": {"atoms_in_a_cell": {"Ga": 15, "In": 15, "O": 60, "Zn": 15}, "density_g_per_cm3": 6.12, "r²SCAN_permittivity_at_Γ_as_a_median_of_three_cells": {"static": 12.6, "optical": 3.97}, "gap_at_Γ_eV": {"r²SCAN": 1.51, "r²SCAN+rVV10": 1.47, "PBEsol": 0.96, "HSE06": 2.66, "DD-PBE0": 3.38}}, "definitions": "An energy of solution is that of moving one atom from its own crystal (fcc Ag, relaxed in each semilocal method on a dense mesh), or from the vacuum, to the lowest site found in a cell. Any electrons go to or from the middle of that method's gap. A real contact sets another Fermi level, and each eV higher adds the charge × 1 eV, so a negative energy needn't mean that the metal dissolves. A charge is the whole cell's, and needn't be the guest's oxidation state. Its images are corrected by Kumagai and Oba's scheme. Charges from −1 to +2 were tried. A learned potential relaxed over 100 starts in a cell, in its voids and its bonds, and at each charge r²SCAN relaxed the lowest few and some others. In cell 1 r²SCAN also started from low sites found there for Co, Na and Pb. In cell 2 r²SCAN also started from low sites found there for Pt, Na and Cd. In cell 3 r²SCAN also started from low sites found there for Cd, Tl and Ni. The guest replaces no atom, so a slow reaction with the film could end lower. A charge has values only if r²SCAN leaves no loose electron, hole or spin in the film in at least half of the cells, though the film's own bonds may take up or give a pair of electrons. A level under 0 or over the gap lies in a band. Two of the film's atoms count as bonded up to 0.33 Å over their covalent radii's sum, unless both are Si, Ge, B or P and they share two or more N, O or C neighbours. A bond is listed as broken or made only if their distance also changes by over 0.5 Å, and a metal's contacts with metals, Si or Ge aren't listed.", "stablest_charge_at_mid-gap": {"r²SCAN": "+1", "r²SCAN+rVV10": "+1", "PBEsol": "+1", "HSE06": "+1", "DD-PBE0": "+1"}, "its_mean_energy_of_solution_eV": {"from_its_crystal": {"r²SCAN": -0.09, "r²SCAN+rVV10": -0.27, "PBEsol": 0.01}, "from_the_free_atom": {"r²SCAN": -2.97, "r²SCAN+rVV10": -3.45, "PBEsol": -3.08, "HSE06": -2.53, "DD-PBE0": -2.59}}, "references'_moments_μB": {"the_free_atom": 1.0}, "mean_charge_levels_over_the_valence_edge_eV": {"r²SCAN": {"+2/+1": 0.17}, "r²SCAN+rVV10": {"+2/+1": 0.17}, "PBEsol": {"+2/+1": 0.14}, "HSE06": {"+2/+1": 0.81}, "DD-PBE0": {"+2/+1": 1.18}}, "methods_agree_on": {"the_stablest_charge": true, "the_sign_from_its_crystal": false, "the_sign_from_the_free_atom": true}, "by_charge": {"+1": {"mean_from_its_crystal_eV": {"r²SCAN": -0.09, "r²SCAN+rVV10": -0.27, "PBEsol": 0.01}, "mean_from_the_free_atom_eV": {"r²SCAN": -2.97, "r²SCAN+rVV10": -3.45, "PBEsol": -3.08, "HSE06": -2.53, "DD-PBE0": -2.59}, "r²SCAN_lowest_sites": {"cell 1": {"from_its_crystal_eV": 0.14, "charge_correction_in_that_eV": 0.06, "film's_bonds_changed": {"broken": {"In–O": 2, "Zn–O": 1}, "made": {"In–O": 2, "Zn–O": 1}}, "neighbours_Å": "O 2.30, O 2.40, O 2.48, O 2.65, In 2.82", "guest's_Bader_charge_e": 0.62, "cell's_moment_μB": 0, "highest_filled_level": {"over_the_film's_valence_edge_eV": 0.25, "share_on_the_guest": 0.35}, "atoms_within_3.6_Å_of_the_guest_xyz": "O 1.61 -0.43 1.59; O 1.15 -1.84 -1.05; O 1.21 1.44 -1.62; O -1.96 0.51 1.71; O -2.65 -0.36 -0.73; In -0.50 2.17 1.73; Ga -2.56 -1.12 1.00; O -1.68 2.52 0.01; O -1.33 -2.28 1.65; O 1.44 2.70 0.84; In 2.23 -0.33 -2.32; In 2.60 -1.92 0.59; Zn 2.40 1.25 1.95; Ga -3.12 1.41 -0.22; Ga 0.22 -2.66 -2.40"}, "cell 2": {"from_its_crystal_eV": -0.22, "charge_correction_in_that_eV": 0.15, "film's_bonds_changed": {"broken": {"Ga–O": 2, "In–O": 6, "Zn–O": 7}, "made": {"Ga–O": 2, "In–O": 9, "Zn–O": 5}}, "neighbours_Å": "O 2.23, O 2.33, O 2.36, O 2.38", "guest's_Bader_charge_e": 0.61, "cell's_moment_μB": 0, "highest_filled_level": {"over_the_film's_valence_edge_eV": 0.44, "share_on_the_guest": 0.48}, "atoms_within_3.6_Å_of_the_guest_xyz": "O 0.39 -2.11 0.60; O -1.06 1.85 -0.93; O -1.31 1.12 1.61; O 2.27 0.68 0.15; Zn -1.91 0.43 -1.99; O 1.46 0.44 -2.49; O -0.93 -1.24 -2.51; O -2.73 -1.15 -0.43; In -1.13 -2.61 -0.94; O 1.06 0.08 2.90; Ga 2.51 -0.05 1.80; Ga 0.08 1.64 2.69; In 0.49 2.34 -2.28; Ga -1.90 2.67 0.59; In 3.19 -0.34 -1.51; Ga 0.61 -0.89 -3.38"}, "cell 3": {"from_its_crystal_eV": -0.2, "charge_correction_in_that_eV": 0.08, "film's_bonds_changed": {"broken": {"Ga–O": 1}}, "neighbours_Å": "O 2.17, O 2.17, O 2.66, Zn 2.83", "guest's_Bader_charge_e": 0.58, "cell's_moment_μB": 0, "highest_filled_level": {"over_the_film's_valence_edge_eV": -0.03, "share_on_the_guest": 0.41}, "atoms_within_3.6_Å_of_the_guest_xyz": "O 0.97 1.89 -0.46; O -1.04 -1.69 0.88; O 2.49 -0.60 -0.69; O -2.40 0.22 1.32; Zn -0.85 -1.30 -2.37; O 0.05 1.04 2.72; O 0.69 -0.17 -2.92; Zn 0.93 1.74 -2.41; In 0.32 2.75 1.43; In -1.19 -0.66 2.86; Ga -2.91 -1.24 0.21; O 2.13 -0.82 2.25; Ga 2.61 -1.74 0.73; Zn 2.81 1.65 0.13; Ga -0.22 -3.25 0.39; O -0.36 -3.08 -1.46; O -2.57 -1.70 -1.59; Ga 2.27 -1.05 -2.46; O -1.29 3.33 0.25"}}}, "+2": {"mean_from_its_crystal_eV": {"r²SCAN": 0.49, "r²SCAN+rVV10": 0.29, "PBEsol": 0.35}, "mean_from_the_free_atom_eV": {"r²SCAN": -2.38, "r²SCAN+rVV10": -2.88, "PBEsol": -2.74, "HSE06": -2.01, "DD-PBE0": -2.08}, "r²SCAN_lowest_sites": {"cell 1": {"from_its_crystal_eV": 0.72, "charge_correction_in_that_eV": 0.48, "film's_bonds_changed": {"broken": {"Ga–O": 1}, "made": {"Ga–O": 1}}, "neighbours_Å": "O 2.09, O 2.15, O 2.22, O 2.24, O 2.44", "guest's_Bader_charge_e": 0.91, "cell's_moment_μB": 1.0, "guest's_Hirshfeld_moment_μB": 0.4, "highest_filled_level": {"over_the_film's_valence_edge_eV": -0.14, "share_on_the_guest": 0.31}, "lowest_empty_level": {"over_the_film's_valence_edge_eV": 0.77, "share_on_the_guest": 0.38}, "atoms_within_3.6_Å_of_the_guest_xyz": "O -1.13 1.71 0.40; O 1.36 -1.67 0.01; O -1.89 -0.80 -0.85; O 1.08 0.80 1.79; O 1.58 0.27 -1.84; Zn 1.89 -0.97 1.86; Ga -0.59 1.57 2.29; O -1.34 -1.62 2.08; Ga 0.47 -0.76 -2.85; Ga -2.35 -1.91 0.55; In -3.02 1.04 -0.38; Ga 0.35 -3.15 -0.65; In 3.12 -1.09 -1.17; O 0.33 -2.56 -2.45; In 1.55 2.34 -2.22"}, "cell 2": {"from_its_crystal_eV": 0.22, "charge_correction_in_that_eV": 0.59, "film's_bonds_changed": {"broken": {"Ga–O": 2, "In–O": 7, "Zn–O": 7}, "made": {"Ga–O": 2, "In–O": 10, "Zn–O": 6}}, "neighbours_Å": "O 2.12, O 2.13, O 2.28, O 2.33", "guest's_Bader_charge_e": 0.94, "cell's_moment_μB": 1.0, "guest's_Hirshfeld_moment_μB": 0.41, "highest_filled_level": {"over_the_film's_valence_edge_eV": -0.67, "share_on_the_guest": 0.29}, "lowest_empty_level": {"over_the_film's_valence_edge_eV": 0.16, "share_on_the_guest": 0.41}, "atoms_within_3.6_Å_of_the_guest_xyz": "O -0.85 1.74 -0.87; O 0.44 -1.99 0.62; O -1.19 1.09 1.60; O 2.24 0.63 0.16; O -0.73 -1.15 -2.35; Zn -1.84 0.47 -2.09; O -2.63 -1.18 -0.39; In -1.08 -2.66 -0.93; O 1.60 0.50 -2.51; O 1.13 0.09 2.93; Ga 2.58 -0.06 1.84; Ga 0.17 1.66 2.73; Ga -1.81 2.67 0.60; In 0.60 2.38 -2.32; Ga 0.74 -0.86 -3.36"}, "cell 3": {"from_its_crystal_eV": 0.55, "charge_correction_in_that_eV": 0.4, "film's_bonds_changed": {"broken": {"Ga–O": 1}}, "neighbours_Å": "O 2.09, O 2.13, O 2.29, O 2.50, Zn 3.02", "guest's_Bader_charge_e": 0.9, "cell's_moment_μB": 1.0, "guest's_Hirshfeld_moment_μB": 0.38, "lowest_empty_level": {"over_the_film's_valence_edge_eV": -0.0, "share_on_the_guest": 0.39}, "atoms_within_3.6_Å_of_the_guest_xyz": "O 0.90 1.81 -0.52; O -1.03 -1.70 0.75; O 2.04 -0.72 -0.75; O -2.24 0.30 1.07; O 0.03 1.03 2.63; Zn -0.94 -1.35 -2.53; O 0.57 -0.17 -3.03; In -1.23 -0.65 2.78; In 0.26 2.78 1.38; O 2.09 -0.81 2.17; Ga 2.51 -1.79 0.68; Zn 0.85 1.73 -2.52; Ga -2.93 -1.23 0.09; Zn 2.77 1.75 0.08; Ga -0.27 -3.30 0.25; Ga 2.13 -1.08 -2.58; O -0.45 -3.11 -1.59; O -2.65 -1.64 -1.71; O -1.33 3.32 0.16"}}}}, "charges_with_no_value": {"−1": "In r²SCAN an electron lies in the film, away from the guest, in most or all of the cells.", "0": "In r²SCAN an electron lies in the film, away from the guest, in most or all of the cells."}, "doubts": ["Some of these results are doubtful; see the notes after them."], "notes_on_the_results": {"doubts": ["At charge +1 in cell 2, the film ends 0.19 eV lower in r²SCAN once the guest is taken out again, and that gain isn't counted.", "At charge +2 in cell 2, the film ends 0.19 eV lower in r²SCAN once the guest is taken out again, and that gain isn't counted."]}, "run_times": ["the guest's starting places, by geometry alone, 3 runs: 6 s each on 4 vCPUs (Intel Xeon).", "relaxations with a learned potential, and not DFT, 24 runs (106 atoms): 3 to 22 s each on one shared H100.", "relaxations at each charge, in r²SCAN at the searches' cutoff, in our DFT code, 3 runs (106 atoms): 60 to 70 s each on one H100.", "relaxations at each charge, in r²SCAN at the searches' cutoff, in our DFT code, 7 runs (106 atoms): 55 to 531 s each on 4 vCPUs (AMD EPYC 9755).", "single points in r²SCAN, then r²SCAN+rVV10, then PBEsol, with the search for lower states, in our DFT code, 9 runs (105 to 106 atoms): 70 to 238 s each on 8 vCPUs (AMD EPYC, AMD EPYC 9755, Intel Xeon).", "single points in HSE06, then DD-PBE0, with the search for lower states, in our DFT code, 3 runs (105 atoms): 19 to 26 s each on one H200.", "relaxations of the film with the guest taken out, in r²SCAN at the searches' cutoff, in our DFT code, 5 runs (105 atoms): 131 to 243 s each on 4 vCPUs (AMD EPYC 9755).", "single points in r²SCAN, with the search for lower states, in our DFT code, 4 runs (105 atoms): 62 to 115 s each on 8 vCPUs (AMD EPYC 9755).", "single points in HSE06, then DD-PBE0, with the search for lower states, in our DFT code, 6 runs (106 atoms): 25 to 40 s each on one H100.", "the free atom in r²SCAN, in our DFT code (1 atoms): 19 s on 8 vCPUs (AMD EPYC).", "the free atom in r²SCAN+rVV10, in our DFT code (1 atoms): 20 s on 8 vCPUs (AMD EPYC).", "the free atom in PBEsol, in our DFT code (1 atoms): 10 s on 8 vCPUs (AMD EPYC).", "the free atom in HSE06, in our DFT code (1 atoms): 25 s on 8 vCPUs (AMD EPYC).", "the free atom in DD-PBE0, in our DFT code (1 atoms): 78 s on 8 vCPUs (Intel Xeon).", "the guest's own crystal, relaxed in r²SCAN, in our DFT code (1 atoms): 9 s on 8 vCPUs (AMD EPYC).", "the guest's own crystal, relaxed in r²SCAN+rVV10, in our DFT code (1 atoms): 10 s on 8 vCPUs (AMD EPYC).", "the guest's own crystal, relaxed in PBEsol, in our DFT code (1 atoms): 7 s on 8 vCPUs (AMD EPYC)."]}